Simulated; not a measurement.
{"formula": "NbOCl3", "space_group": "P-42_1m", "property": "lattice thermal conductivity", "of": {"temperature_K": 600}, "method": {"name": "the phonons' Boltzmann equation with three-phonon, four-phonon and isotope scattering, and wave-like tunnelling between branches, on forces from r²SCAN+rVV10", "program": "The DFT code, phono3py 4.13 and FourPhonon 1.3, with our own scripts for the force constants", "known_error": "In our tests near 300 K, some in PBEsol, crystals that were too anharmonic for this method or had imaginary modes came out at 0.3 to 4 times the measured value."}, "notes": ["An element's sites are numbered in the order in which the structure lists them.", "Wavevectors q are in the reciprocal axes of the conventional cell.", "The remaining notes are on the crystal's structure and ground state.", "The gap of a halide in r²SCAN+rVV10 is typically 25 to 35% too narrow, by our tests."], "caution": "Some of these results are doubtful; see the notes after them.", "values": {"conductivity_W_per_m_K": null}, "structure": {"cell": {"a": 10.84, "c": 3.879}, "sites": [["Nb", "4e", 0.1276, 0.6276, 0.2025], ["O", "4e", 0.1154, 0.6154, 0.746], ["Cl", "4e", 0.3939, 0.8939, 0.7393], ["Cl", "8f", 0.107, 0.8363, 0.2532]], "relaxed_in": "r²SCAN+rVV10", "starting_structure": "a measured one from the Crystallography Open Database"}, "ground_state": {"method": "r²SCAN+rVV10", "program": "dft", "energy_above_hull_meV_per_atom": 0, "magnetic_order": "none"}, "notes_on_the_results": {"notes": ["The conductivity isn't settled, since at 600 K the calculated widths of its phonons are on average 9.4% of their frequencies, and we trust this perturbation theory only up to 8%. Without four-phonon scattering, whose calculated rates are unsure once they are so high, the mean width would be 4.9%. The fitted force constants give no imaginary phonon.", "The solution itself came to 1.15 W/(m K), as a mean over directions. That and the figures below may be far off, and count as no values. In our tests, crystals that were too anharmonic mostly came out at 0.4 to 0.9 times their measured conductivities, but CuI at 4 times. The force constants were fitted to the forces in 70 randomly displaced supercells, with Born charges found by perturbation theory with r²SCAN.", "By direction, the solution came to 0.39 W/(m K) in the plane of a and b, and 2.66 along c. The lowest isn't settled, since much of it is tunnelling between modes, which this method overestimates across weakly bound layers or chains.", "The heat capacity is 1.74 MJ/(m³ K). In displacements as large as classical thermal motion's, the cubic forces are 24% of the harmonic ones. The strongest bonds set that figure, which says little of a loosely held atom. Over all the modes, most of which carry little heat, the phonons' widths are on average 9.4% of their frequencies, and would be 4.9% without four-phonon scattering. Four-phonon collisions make 42% of the scattering of those that carry the heat.", "Half of the heat is carried by phonons below 682 cm⁻¹, and nine tenths below 825, in a spectrum that reaches 933 and whose widest gap runs from 443 to 645. Half is carried by free paths of over 3.0 nm, in modes that hold 2.0% of the heat capacity. Half is carried by phonons that are faster than 6.0 km/s, and half by those that live longer than 0.34 ps. These medians follow whichever modes still carry the heat, so more scattering can raise them.", "By frequency, in steps of 100 cm⁻¹ from zero, the shares of the heat are 32, 9, 5, 2, 1, 0, 6, 25 and 18%, with 2% above 900. By branch, counted from the lowest at each wavevector, the first 6 carry 5, 4, 2, 7, 4 and 1%, and the other 54 together 77%.", "These are the 8 modes with the largest shares of the heat on this mesh of 325 wavevectors, each with its number of equivalent wavevectors, its frequency, speed and lifetime, and their joint share: branch 60 at q = (1/5, 1/5, 1/13), ×8, 756 cm⁻¹, 22 km/s, 0.32 ps, 3.3%; branch 60 at q = (1/5, 0, 1/13), ×8, 791 cm⁻¹, 24 km/s, 0.26 ps, 3.1%; branch 4 at q = (1/5, 0, 1/13), ×8, 42 cm⁻¹, 5.6 km/s, 2.5 ps, 3.1%; branch 4 at q = (0, 0, 1/13), ×2, 40 cm⁻¹, 6.2 km/s, 5.3 ps, 2.4%; branch 60 at q = (2/5, 1/5, 1/13), ×16, 715 cm⁻¹, 16 km/s, 0.20 ps, 2.3%; branch 60 at q = (2/5, 1/5, 2/13), ×16, 809 cm⁻¹, 14 km/s, 0.27 ps, 2.1%; branch 59 at q = (2/5, 1/5, 2/13), ×16, 782 cm⁻¹, 13 km/s, 0.28 ps, 2.0%; branch 58 at q = (2/5, 1/5, 2/13), ×16, 753 cm⁻¹, 11 km/s, 0.27 ps, 1.6%. The modes nearest Γ also stand for the longer waves that the mesh misses, so their shares, and those of the lowest frequencies, depend on the mesh. The four-phonon rates are sampled at random, so the lifetime and share of a mode that is scattered mostly that way can be far off.", "It would be 106% higher without four-phonon scattering, the same with one isotope of each element, and 4% lower by relaxation times, which treat every collision as resisting the flow. The rise without four-phonon scattering is more than those collisions' share suggests, partly since it rests on modes with little other scattering, which are sampled coarsely. Tunnelling between modes gives 19% of it, or 0.22 W/(m K), which is left out of the shares of the heat above. Our own correction for the longest sound waves, which phono3py's mesh samples poorly, gives 4% of the conductivity. In grains of 100 nm, whose walls scatter every phonon, it is 1.10 W/(m K), or 96% as much. That includes 0.22 W/(m K) of tunnelling, which was calculated again with the walls' scattering added to the modes' widths. Of the heat in those grains, tunnelling aside, half is carried below 683 cm⁻¹ and nine tenths below 835, and the lowest three branches carry 11%. Tunnelling isn't calculated again for the mean values without four-phonon scattering and with one isotope of each element, but is held at 0.22 W/(m K).", "By the fitted force constants, the lowest optical mode at Γ is 27 cm⁻¹, moving the atoms mostly perpendicular to c, with 48% of its kinetic energy on Cl (42% on Cl2) and 45% on Nb; and the lowest mode of the waves that double the cell, at X, is 25 cm⁻¹, moving the atoms mostly perpendicular to c, with 48% of its kinetic energy on Cl (34% on Cl2 and 15% on Cl1) and 43% on Nb. Under 40 cm⁻¹ the fit can be off by tens of cm⁻¹, and can hide a weak instability. A mode can be low because its atoms are heavy, so these shares needn't show which atom is held most loosely.", "At 600 K its phonons are strongly damped. Heat then also shifts their frequencies, which is left out, and can change the value by a third or more.", "A separate calculation of its harmonic spectrum, by frozen waves, found no imaginary mode at its own wavevectors."]}, "run_times": {"this_property": ["Drawing of randomly displaced supercells: 2 s on 4 vCPUs (AMD EPYC).", "r²SCAN+rVV10 single point, 74 runs: from 8 s (100 atoms, 1 k-point) to 33 s (100 atoms, 2×2×2 k-mesh) on 16 vCPUs (AMD EPYC), summing to 19 min.", "r²SCAN DFPT permittivity and Born charges with their ground state (20 atoms, 24 k-points, further k-points of its own for the field's response): 27 s on 16 vCPUs (AMD EPYC).", "phono3py and FourPhonon, phonon Boltzmann transport with three-phonon scattering and randomly sampled four-phonon processes, after a fit of force constants to given forces (20 atoms, 325 three-phonon q-points): 5.9 min on 16 vCPUs (AMD EPYC).", "Together these used 6.6 vCPU-hours."]}}